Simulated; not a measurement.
{"formula": "SrCa7Mn6Cr2O23", "space_group": "P1", "property": "orbital make-up of the electronic states", "method": {"name": "r²SCAN+U (U = 1.7 eV on Mn and 1 eV on Cr), with Löwdin's projections of the states", "program": "our DFT code", "known_error": "In our tests on eleven compounds of Cr to Ni, VASP's U, which acts on other orbitals than our DFT code's, gave the d states 1 to 9 points more of the valence edge, in one made the lowest empty state another band's, and moved the d states' centre up by up to 0.4 eV and the anion's p down by up to 0.6 in the five where those were compared, while another choice of orbitals often changes a share by 10 to 60% of itself."}, "notes": ["Our DFT code projects the states on free atoms' orbitals, made orthogonal by Löwdin's method, and our own script averages over energy, so counts and shares are approximate.", "A shell's centre is the mean energy of the middle 80% of its filled states, over all its element's atoms, and its marks are the means around their 10% and 90% points. Its count includes its share of the bonds, so a formally empty shell has one too.", "What a shell has below the lowest energy that is counted, as in the 2s bands of N, O and F, is left out, so its count can be short.", "Energies are from the valence-band top, and states are counted down to −12 eV. A shell may have gaps between its marks, so its centre is a mean and needn't be a level. Weight in a distant band can pull a mark far out, and the centre too.", "The U lowers the filled states of the shell that it acts on and raises the empty ones, so these figures depend on its size.", "The shares of the highest filled and the lowest empty state are means over any states that are degenerate with them. Those within 0.3 eV can differ, since a flatter band nearby can outweigh that state.", "The rest of the states lies in shells that aren't named, such as most elements' outer s, or in no orbital, as between the atoms. Most metals' empty p shells aren't projected on, so their neighbours' counts and shares take in part of that weight.", "The empty d shells of Sr and Ca are projected on for the shares, and not for the counts.", "The d shells of Sr and Ca are wide enough to take in part of the neighbours' states, so their weight in the filled states can be too high.", "The remaining notes are on the crystal's structure and ground state.", "In our tests on oxides, the gap in r²SCAN with a U missed measured ones by 0.5 eV on average, and was about as often too wide as too narrow.", "r²SCAN+U can choose the wrong magnetic order, or give one to a crystal that really has none."], "caution": "The crystal's structure or ground state is in some doubt; see the notes after the results.", "structure": {"cell": {"a": 7.474, "b": 7.551, "c": 7.553, "alpha": 89.95, "beta": 89.77, "gamma": 89.73}, "sites": [["Sr", "1a", -0.0042, 0.0003, 0.0024], ["Ca", "1a", 0.0182, 0.5171, 0.9897], ["Ca", "1a", 0.4489, 0.4862, 0.4954], ["Ca", "1a", 0.4743, 0.9628, 0.4963], ["Ca", "1a", 0.4858, 0.9941, 0.9985], ["Ca", "1a", 0.507, 0.505, 0.9965], ["Ca", "1a", 0.9859, 0.4777, 0.5027], ["Ca", "1a", 0.9873, 0.9737, 0.5042], ["Mn", "1a", 0.2416, 0.737, 0.2476], ["Mn", "1a", 0.243, 0.2383, 0.7514], ["Mn", "1a", 0.2431, 0.7395, 0.7471], ["Mn", "1a", 0.7375, 0.2437, 0.7411], ["Mn", "1a", 0.7408, 0.7369, 0.745], ["Mn", "1a", 0.7426, 0.733, 0.2423], ["Cr", "1a", 0.2389, 0.2388, 0.2505], ["Cr", "1a", 0.7302, 0.2489, 0.2718], ["O", "1a", 0.1958, 0.2647, -0.0057], ["O", "1a", 0.2068, 0.4948, 0.2811], ["O", "1a", 0.2107, 0.4899, 0.7162], ["O", "1a", 0.2186, 0.7716, 0.4988], ["O", "1a", 0.273, 0.7086, 0.9957], ["O", "1a", 0.2753, 0.9867, 0.7754], ["O", "1a", 0.2737, 0.9818, 0.2234], ["O", "1a", 0.2894, 0.2139, 0.508], ["O", "1a", 0.4929, 0.2776, 0.2075], ["O", "1a", 0.4929, 0.7048, 0.7092], ["O", "1a", 0.494, 0.2668, 0.8038], ["O", "1a", 0.4932, 0.7044, 0.2787], ["O", "1a", 0.7031, 0.7642, 0.9888], ["O", "1a", 0.6991, 0.305, 0.4874], ["O", "1a", 0.7094, 0.9925, 0.7182], ["O", "1a", 0.7106, 0.0203, 0.228], ["O", "1a", 0.7788, 0.4905, 0.7803], ["O", "1a", 0.777, 0.45, 0.163], ["O", "1a", 0.7804, 0.7207, 0.4935], ["O", "1a", 0.9905, 0.2085, 0.7134], ["O", "1a", 0.9936, 0.7689, 0.7747], ["O", "1a", 0.9929, 0.7614, 0.2167], ["O", "1a", 0.9807, 0.2081, 0.2991]], "relaxed_in": "r²SCAN+U (U = 1.7 eV on Mn and 1 eV on Cr)", "starting_structure": "a calculated one from the Alexandria database"}, "values": {"filled_shells": {"Mn 3d": {"electrons_per_atom": 4.8, "centre_eV": -4.59, "lower_mark_eV": -6.2, "upper_mark_eV": -1.7}, "Cr 3d": {"electrons_per_atom": 4.0, "centre_eV": -3.31, "lower_mark_eV": -5.8, "upper_mark_eV": -0.1}, "O 2p": {"electrons_per_atom": 5.1, "centre_eV": -3.23, "lower_mark_eV": -5.8, "upper_mark_eV": -1.3}}, "shares_within_0.3_eV_of_the_valence_band_top_percent": {"Cr 3d": 51, "O 2p": 40, "Mn 3d": 4, "Ca 3d": 2, "the rest": 3}, "shares_within_0.3_eV_of_the_conduction_band_bottom_percent": {"Cr 3d": 36, "Mn 3d": 29, "O 2p": 28, "Ca 3d": 1, "the rest": 6}, "shares_of_the_highest_filled_state_percent": {"Cr 3d": 49, "O 2p": 40, "Mn 3d": 4, "Ca 3d": 2, "the rest": 5}, "shares_of_the_lowest_empty_state_percent": {"Mn 3d": 78, "O 2p": 12, "the rest": 9}, "other_spins_edge_below_the_valence_band_top_eV": 0.99, "other_spins_edge_above_the_conduction_band_bottom_eV": 0.09, "top_and_bottom_have_opposite_spins": false}, "ground_state": {"method": "r²SCAN+U", "program": "our DFT code", "energy_above_hull_meV_per_atom": 55, "magnetic_order": "ferrimagnetic", "kind_of_order_is_decided_in_this_method": false}, "notes_on_the_results": {"notes": ["The remaining notes are on the crystal's structure and ground state.", "The magnetic order is undecided, since the lowest states are too close to rank with confidence.", "The electrons with a U may settle in several states, and this is the lowest that a search found in this cell."]}, "run_times": {"this_property": ["Our DFT code, r²SCAN+U single point with density of states, 2 runs (39 atoms, 4×4×4 k-mesh, 8×8×8 k-mesh for the density of states, spin-polarised): 14 to 19 min each on 16 vCPUs.", "Of these, the runs added for the analysis of the shells (methods run: r²SCAN+U) used 3.6 vCPU-hours.", "Of these, the runs added for the analysis of the band edges (methods run: r²SCAN+U) used 5.0 vCPU-hours.", "A calculation may also rest on runs that weren't added for it."]}}